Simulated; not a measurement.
{"formula": "La2Ir4GaSi3", "space_group": "P-4m2", "property": "plasma frequency and Fermi velocity", "method": {"name": "r²SCAN", "program": "The DFT code and BoltzTraP2 26.3.1", "known_error": "In our tests on 28 metals, its plasma frequencies missed the measured ones by 13% in the median and were mostly too high, most of all in the magnets Fe and FeSn, at 1.7 and 2.6 times the measured."}, "notes": ["BoltzTraP2 interpolated the bands from 288 irreducible k-points. The sums over the Fermi surface are at 300 K, without spin–orbit coupling. The plasma frequency is Drude's, unscreened. All electrons are taken to have one mean free path λ, which isn't calculated. Correlations that make electrons heavier are left out."], "structure": {"cell": {"a": 4.204, "c": 10.094}, "sites": [["La", "2g", 0, 0.5, 0.2541], ["Ir", "1a", 0, 0, 0], ["Ir", "1b", 0.5, 0.5, 0], ["Ir", "2g", 0, 0.5, 0.6346], ["Ga", "1c", 0.5, 0.5, 0.5], ["Si", "1d", 0, 0, 0.5], ["Si", "2g", 0, 0.5, 0.8751]], "relaxed_in": "r²SCAN", "starting_structure": "a calculated one from the Alexandria database"}, "values": {"plasma_frequency_eV": 3.82, "rms_fermi_velocity_1e5_m_per_s": 4.17, "resistivity_times_mean_free_path_1e-16_ohm_m2": 15.1, "lowest_plasma_frequency_eV": 2.64, "highest_plasma_frequency_eV": 4.29, "resistivity_times_mean_free_path_along_best_axis_1e-16_ohm_m2": 12.3, "resistivity_times_mean_free_path_along_worst_axis_1e-16_ohm_m2": 27.2}, "ground_state": {"method": "r²SCAN", "program": "dft", "energy_above_hull_meV_per_atom": 21, "magnetic_order": "none"}, "notes_on_the_results": {"notes": ["The plasma frequency is 4.29 eV in the ab plane and 2.64 along c, with a root mean square of 3.82. On their own k-mesh, these sums have 0.57 states per eV and atom at the Fermi level.", "The resistivity times λ is 12.3 × 10⁻¹⁶ Ω m² in the ab plane and 27.2 along c, with a harmonic mean of 15.1."]}, "run_times": {"this_property": ["r²SCAN single point with band energies (10 atoms, 256 k-points, bands at 50 k-points): 22 s on 4 vCPUs (AMD EPYC).", "r²SCAN single point with band energies, 4 runs (10 atoms, 256 k-points): from 13 s (bands at 126 k-points) to 30 s (bands at 320 k-points) on 16 vCPUs (AMD EPYC), summing to 84 s.", "BoltzTraP2, band interpolation and Boltzmann transport, 3 runs (10 atoms, 7 bands): from 3 s (126 irreducible k-points) to 5 s (288 irreducible k-points) on 4 vCPUs (AMD EPYC), summing to 12 s.", "Together these used 25 vCPU-minutes."]}}